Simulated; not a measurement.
{"formula": "Sc5Hf3", "space_group": "Pmm2", "property": "orbital make-up of the electronic states", "method": {"name": "r²SCAN, with Löwdin's projections of the states", "program": "our DFT code", "known_error": "In our tests on 61 crystals, our DFT code and VASP agreed within 0.05 eV on a centre and 1 point on a share nine times in ten, but another choice of orbitals often changes a share by 10 to 60% of itself, and typically moves a centre by 0.1 eV, or by 0.3 for an early metal's d and 0.7 for a metal's p."}, "notes": ["Our DFT code projects the states on free atoms' orbitals, made orthogonal by Löwdin's method, and our own script averages over energy, so counts and shares are approximate.", "A shell's centre is the mean energy of the middle 80% of its filled states, over all its element's atoms, and its marks are the means around their 10% and 90% points. Its count includes its share of the bonds, so a formally empty shell has one too.", "Energies are from the Fermi level, and states are counted down to −17 eV. A shell may have gaps between its marks, so its centre is a mean and needn't be a level. Weight in a distant band can pull a mark far out, and the centre too.", "Densities of states are of both spins, and are converged to about 5%, except beside narrow peaks and in dips. Those at the Fermi level are averaged over about 0.1 eV, so beside a steep edge they take in its tail.", "The rest of the states lies in shells that aren't named, such as most elements' outer s, or in no orbital, as between the atoms. Most metals' empty p shells aren't projected on, so their neighbours' counts and shares take in part of that weight.", "The d shell of Sc is wide enough to take in part of the neighbours' states, so its weight in the filled states and at the Fermi level can be too high.", "These states are calculated without spin–orbit coupling, which would split Hf 5d.", "The remaining notes are on the crystal's structure and ground state.", "r²SCAN can give a metal moments that are too large, or that the real one lacks, and can choose the wrong order."], "values": {"filled_shells": {"Sc 3d": {"electrons_per_atom": 1.8, "centre_eV": -0.94, "lower_mark_eV": -2.3, "upper_mark_eV": -0.2}, "Hf 5d": {"electrons_per_atom": 3.1, "centre_eV": -1.34, "lower_mark_eV": -2.9, "upper_mark_eV": -0.3}}, "states_at_the_fermi_level_per_eV_per_atom": 0.89, "mean_states_per_eV_per_atom_in_ranges_from_the_fermi_level": {"−1.5 to 0 eV": 1.2, "−0.3 to 0 eV": 1.2, "0 to 0.3 eV": 0.91, "0 to 1.5 eV": 1.39}, "shares_at_the_fermi_level_percent": {"Sc 3d": 55, "Hf 5d": 31, "the rest": 14}, "states_at_the_fermi_level_per_eV_per_atom_of_its_element": {"Sc 3d": 0.78, "Hf 5d": 0.72}}, "structure": {"cell": {"a": 3.235, "b": 5.15, "c": 11.373}, "sites": [["Sc", "1a", 0, 0, 0], ["Sc", "1a", 0, 0, 0.4827], ["Sc", "1b", 0, 0.5, 0.6481], ["Sc", "1c", 0.5, 0, 0.7407], ["Sc", "1d", 0.5, 0.5, 0.9079], ["Hf", "1b", 0, 0.5, 0.1609], ["Hf", "1c", 0.5, 0, 0.2375], ["Hf", "1d", 0.5, 0.5, 0.3983]], "relaxed_in": "r²SCAN", "starting_structure": "a calculated one from the Alexandria database"}, "ground_state": {"method": "r²SCAN", "program": "our DFT code", "energy_above_hull_meV_per_atom": 19, "magnetic_order": "ferrimagnetic"}, "notes_on_the_results": {"notes": ["Within 1.5 eV of the Fermi level the density of states, per eV and atom and averaged over about 0.1 eV, is highest (2.11) at +1.30 eV. Within 1.5 eV of the Fermi level it is lowest (0.74) at −1.10 eV."]}, "run_times": {"this_property": ["Our DFT code, r²SCAN single point with density of states, 2 runs (16 atoms, 132 k-points, 840-point k-mesh for the density of states, spin-polarised): 4.7 to 14 min each on 16 vCPUs (AMD EPYC)."]}}